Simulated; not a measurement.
{"formula": "Cs2NaCrBr6", "space_group": "P-3m1", "property": "effective masses", "method": {"name": "r²SCAN+U+rVV10 without spin–orbit coupling or phonons, as the bare bands' conductivity masses, averaged over each edge's carriers at 300 K", "program": "The DFT code and BoltzTraP2 26.3.1"}, "notes": ["A carrier's mass is the harmonic mean over directions.", "The distance to the next band is the least at one k-point, among the states within 0.1 eV of the edge.", "The masses are averaged over magnetic domains.", "The moments are held in their order, which a real crystal may have lost at 300 K. Another order, even of nearly the same energy, can halve or double a heavy mass.", "Values are capped at 50 mₑ. A heavier mass is only rough, and the interpolation's noise can make it far too light.", "These masses can depend strongly on the U, and with the same U two codes differed by a quarter in one of our tests. Real carriers in such a crystal may hop as small polarons, which are left out.", "The remaining notes are on the crystal's structure and ground state.", "In our tests on five chlorides and bromides, the gap in r²SCAN with a U was up to 1.5 eV too narrow.", "r²SCAN+U+rVV10 can choose the wrong magnetic order, or give one to a crystal that really has none."], "caution": "Some of these results are doubtful; see the notes after them.", "structure": {"cell": {"a": 7.485, "c": 6.69}, "sites": [["Cs", "2d", "1/3", "2/3", 0.2581], ["Na", "1a", 0, 0, 0], ["Cr", "1b", 0, 0, 0.5], ["Br", "6i", 0.1616, 0.8384, 0.7154]], "relaxed_in": "r²SCAN+U+rVV10 (U = 1 eV on Cr)", "starting_structure": "a calculated one, made by putting other elements into a structure from the Materials Project or the Crystallography Open Database and relaxing it with the learned potential PET-OMat"}, "values": {"electron_mass_mₑ": 3.1, "electron_masses_by_direction_mₑ": {"in the ab plane": 2.1, "along c": "over 50"}, "electron_density_of_states_mass_mₑ": 6.4, "effective_density_of_conduction_states_at_300_K_per_cm3": 4e+20, "distance_to_the_next_conduction_band_of_its_spin_eV": 0.08, "hole_mass_mₑ": 1.8, "hole_masses_by_direction_mₑ": {"in the ab plane": 1.4, "along c": 4.3}, "hole_density_of_states_mass_mₑ": 1.8, "effective_density_of_valence_states_at_300_K_per_cm3": 5.9e+19, "distance_to_the_next_valence_band_of_its_spin_eV": 0.07}, "ground_state": {"method": "r²SCAN+U+rVV10", "program": "dft", "energy_above_hull_meV_per_atom": 6, "magnetic_order": "antiferromagnetic"}, "notes_on_the_results": {"notes": ["Electrons: 2.08 mₑ in the ab plane and over 410 along c, with a harmonic mean of 3.11. Their density-of-states mass, with all bands and valleys, is 6.38 mₑ. At the edge's own wavevector, the next band of its spin lies 0.20 eV higher. Among the states within 0.1 eV of the edge, that vertical distance falls to about 0.08 eV.", "The magnetic cell is twice as large as the crystal's primitive cell. That folds the bands, so the next band can be the same one, brought from another wavevector."], "on_the_method": {"known_error": "We have no test on magnets or on bands as narrow as its electrons', whose masses depend strongly on the functional and the U, and whose real carriers often hop as small polarons."}}, "run_times": {"this_property": ["r²SCAN+U+rVV10 single point with band energies, 6 runs (20 atoms, 72 k-points, spin-polarised): from 17 s (bands at 32 k-points) to 3.0 min (bands at 320 k-points) on 16 vCPUs, summing to 8.8 min.", "BoltzTraP2, band interpolation and Boltzmann transport (20 atoms, 22 bands, 483 irreducible k-points): 6 s on 4 vCPUs (AMD EPYC).", "Together these used 2.3 vCPU-hours."]}}